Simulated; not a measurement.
{"material": "Hf0.5Zr0.5O2 with Ba on 3.12% of the cation sites and Ta on 6.25% of the cation sites, stress-free", "series": ["Hf0.5Zr0.5O2 with 1 X on cation sites and 2 Ta on cation sites, in a cell of 32 formula units, stress-free: the element X changes", "Fluorite oxides with 1 Ba on cation sites and 2 Ta on cation sites, in a cell of 32 formula units, stress-free: the host changes", "Hf0.5Zr0.5O2 with n Ba on cation sites and 2n Ta on cation sites, in a cell of 32 formula units, stress-free: the number n changes"], "method": "Plane-wave PAW DFT in our DFT code, with static nuclei, in a neutral periodic cell of 32 formula units, Zr15Hf14Ta2BaO64. Structures were searched with the learned potential PET-MAD, which also proposed the steps, and relaxed on r²SCAN+rVV10's forces at the k-point (¼, ¼, ¼). Values in r²SCAN, PBEsol and LDA are each relaxed again in that functional, on its own lattice, and HSE06's are single points on the r²SCAN+rVV10 structures. Energies, gaps and charges are taken on four k-points that include Γ, after a search for lower electronic states, which also tries spin in the main method, and in the others if the gap is narrow. A gap is between the last filled and the first empty level there, a defect's included. The smooth cutoff is centred at 570 eV, or 510 eV in HSE06. The cell's edges are free and its angles held, but for the monoclinic phase's own. The polar phase's long axis is a, its polar and spacer layers alternate along b, and its polar axis is c. Space groups are those of the pure oxides. Each phase was tested for a plateau by relaxing its atoms further, towards 0.001 eV/Å, and then its cell if they moved, and any fall of over 0.5 meV per formula unit was kept. The cations are in one fixed quasi-random arrangement. Coordinations are Hoppe's effective ones, with their weighted bond lengths. The search for the tetragonal phase leans against forms in which Hf and Zr lose their eighth bond, and of two searches for a sevenfold phase, one that keeps it whole is preferred to one that half collapses. Two cells' levels are lined up by the mean electrostatic potential at their O atoms. There is no vibrational, surface or interface energy.", "known_errors": ["The checks against measurements give mean differences, for r²SCAN+rVV10 unless another method is named. Our marks were set beforehand. A value's is in brackets, and changes between compositions or stresses have to be within 50% of their size, with 80% going the right way.", "The polar phase's lattice constants, against measured ones of HfO2 with Ce, Y or Zr and of ZrO2: 0.6% off on 16 values (mark 1%). This met our marks.", "The HSE06 gap, against a film of Hf0.5Zr0.5O2: 6% too high on 1 value (mark 10%). This met our marks.", "The tetragonal phase's energy over the monoclinic's at 0 K, against the heats of that change in hot HfO2 and ZrO2: 28% too high on 2 values (mark 30%); the change is 98% off. This missed our marks.", "Whether the dopants with which one lab found a high remanent polarisation (Y, La, Sr, Ba, Nd, Sm and Er) favour polar over monoclinic HfO2, at 6.25%, more than those with a low one (Al, Ga, In, Mg, Co and Ni): 42 of 42 pairs go the right way. This met our marks. The order within either group wasn't tested.", "Which way HfO2's phases move with more Y, Sr, Ba, Mg or Ce, against experiment: 5 of 6 go the right way. This met our marks. The wrong one is Mg's.", "Other dopants weren't checked, nor the effects of vacancies or strain.", "VASP's r²SCAN+rVV10 differs by 6% on 23 energies (of 36 meV per formula unit on average).", "In undoped crystals, on 33 energies (of 47 meV per formula unit on average), the differences from the RPA are 6% for r²SCAN+rVV10, 33% for r²SCAN, 13% for PBEsol, 35% for LDA and 50% for HSE06.", "A doped cell's stress-free phases are searched twice, the second time harder. So a lower form may remain.", "Another quasi-random arrangement of the dopants changed 84 energies between phases by 24% on average, and 28 meV per formula unit at most."], "doubts": ["Some of these results are doubtful; see the notes after them."], "energy_over_the_polar_phase_meV_per_formula_unit": {"monoclinic (P2₁/c)": {"r²SCAN+rVV10": -32.0, "r²SCAN": -46.9, "PBEsol": -48.3, "LDA": -37.1, "HSE06": -56.0, "methods_agree_on_the_sign": "yes"}, "antipolar orthorhombic (Pbca)": {"r²SCAN+rVV10": -18.2, "r²SCAN": -13.8, "PBEsol": -15.1, "LDA": -17.5, "HSE06": -11.2, "methods_agree_on_the_sign": "yes"}, "tetragonal (P4₂/nmc)": {"r²SCAN+rVV10": 34.9, "r²SCAN": 29.5, "PBEsol": 33.1, "LDA": 25.9, "HSE06": 28.5, "methods_agree_on_the_sign": "yes"}, "non-polar orthorhombic (Pbcn)": {"r²SCAN+rVV10": 68.1, "r²SCAN": 27.4, "PBEsol": 66.1, "HSE06": 2.9, "methods_agree_on_the_sign": "yes among these, but there is no value in LDA"}}, "lowest_of_these": {"r²SCAN+rVV10": "monoclinic", "r²SCAN": "monoclinic", "PBEsol": "monoclinic", "LDA": "monoclinic", "HSE06": "monoclinic"}, "r²SCAN+rVV10_over_the_polar_phase_in_two_other_quasi_random_arrangements_searched_once_meV_per_formula_unit": [{"monoclinic": -33.3, "antipolar": -19.3, "tetragonal": 26.1, "Pbcn": 44.0}, {"monoclinic": -34.4, "antipolar": -15.4, "tetragonal": 42.7, "Pbcn": 42.7}], "changes": {"from": "Hf0.5Zr0.5O2, stress-free", "the monoclinic (P2₁/c) phase's energy over the polar phase's, in meV per formula unit": {"r²SCAN+rVV10": 6.9, "r²SCAN": 8.8, "PBEsol": 8.1, "LDA": 7.1, "HSE06": 9.6, "methods_agree_on_the_sign": "yes"}, "the antipolar orthorhombic (Pbca) phase's energy over the polar phase's, in meV per formula unit": {"r²SCAN+rVV10": -1.4, "r²SCAN": -0.8, "PBEsol": -1.1, "LDA": -1.6, "HSE06": -0.7, "methods_agree_on_the_sign": "too close to tell"}, "the tetragonal (P4₂/nmc) phase's energy over the polar phase's, in meV per formula unit": {"r²SCAN+rVV10": -19.0, "r²SCAN": -26.9, "PBEsol": -17.4, "LDA": -13.3, "HSE06": -25.7, "methods_agree_on_the_sign": "yes"}, "the non-polar orthorhombic (Pbcn) phase's energy over the polar phase's, in meV per formula unit": {"r²SCAN+rVV10": -20.2, "r²SCAN": -19.1, "PBEsol": -19.4, "HSE06": -16.6, "methods_agree_on_the_sign": "yes among these, but there is no value in LDA"}, "the polar phase's gap, in eV": {"r²SCAN+rVV10": -0.73, "r²SCAN": -0.69, "PBEsol": -0.65, "LDA": -0.73, "HSE06": -0.75, "methods_agree_on_the_sign": "yes"}, "the polar phase's last filled and first empty levels, in eV": {"HSE06": [0.32, -0.43]}}, "phases": {"polar orthorhombic (Pca2₁)": {"search": "PET-MAD relaxed 51 starts, of which 51 kept this phase, and r²SCAN+rVV10 refined 2.", "r²SCAN+rVV10": {"a_b_c_A": [5.269, 5.057, 5.082], "volume_per_cation_site_A3": 33.85, "by_element": {"Ta": {"coordination": 6.7, "bond_A": 2.05, "bader_charge_e": 3.04}, "Hf": {"coordination": 6.7, "bond_A": 2.133, "bader_charge_e": 2.73}, "Zr": {"coordination": 6.7, "bond_A": 2.145, "bader_charge_e": 2.69}, "Ba": {"coordination": 7.0, "bond_A": 2.49, "bader_charge_e": 1.54}, "O": {"coordination": 3.3, "bond_A": 2.132, "bader_charge_e": -1.35}}, "mean_anion_shifts_from_fluorite_A": {"tetragonal_along_a": 0.357, "polar_along_c": 0.292, "antipolar_along_c": 0.288}, "rms_shift_from_the_pure_phase_A": 0.12}, "r²SCAN": {"a_b_c_A": [5.287, 5.069, 5.099]}, "PBEsol": {"a_b_c_A": [5.26, 5.052, 5.076]}, "LDA": {"a_b_c_A": [5.214, 5.014, 5.032]}, "gap_eV": {"r²SCAN+rVV10": 3.85, "r²SCAN": 3.89, "PBEsol": 3.38, "LDA": 3.32, "HSE06": 4.97}}, "monoclinic (P2₁/c)": {"search": "PET-MAD relaxed 51 starts, of which 51 kept this phase, and r²SCAN+rVV10 refined 2.", "r²SCAN+rVV10": {"a_b_c_A": [5.273, 5.122, 5.224], "angles_deg": [90.0, 90.0, 98.8], "volume_per_cation_site_A3": 34.86, "by_element": {"Ta": {"coordination": 6.7, "bond_A": 2.047, "bader_charge_e": 3.04}, "Hf": {"coordination": 6.7, "bond_A": 2.128, "bader_charge_e": 2.72}, "Zr": {"coordination": 6.7, "bond_A": 2.142, "bader_charge_e": 2.68}, "Ba": {"coordination": 6.7, "bond_A": 2.478, "bader_charge_e": 1.54}, "O": {"coordination": 3.3, "bond_A": 2.13, "bader_charge_e": -1.34}}}, "r²SCAN": {"a_b_c_A": [5.314, 5.149, 5.22], "angles_deg": [90.0, 90.0, 99.0]}, "PBEsol": {"a_b_c_A": [5.282, 5.126, 5.211], "angles_deg": [90.0, 90.0, 99.2]}, "LDA": {"a_b_c_A": [5.224, 5.078, 5.178], "angles_deg": [90.0, 90.0, 99.1]}, "gap_eV": {"r²SCAN+rVV10": 3.8, "r²SCAN": 3.79, "PBEsol": 3.3, "LDA": 3.29, "HSE06": 4.92}, "last_filled_and_first_empty_levels'_shifts_from_the_polar_phase_eV": {"HSE06": [0.05, 0.0]}}, "antipolar orthorhombic (Pbca)": {"search": "PET-MAD relaxed 51 starts, of which 51 kept this phase, and r²SCAN+rVV10 refined 2.", "r²SCAN+rVV10": {"a_b_c_A": [5.255, 5.027, 5.084], "volume_per_cation_site_A3": 33.58, "by_element": {"Ta": {"coordination": 6.7, "bond_A": 2.049, "bader_charge_e": 3.03}, "Hf": {"coordination": 6.8, "bond_A": 2.136, "bader_charge_e": 2.73}, "Zr": {"coordination": 6.7, "bond_A": 2.148, "bader_charge_e": 2.69}, "Ba": {"coordination": 7.1, "bond_A": 2.497, "bader_charge_e": 1.54}, "O": {"coordination": 3.3, "bond_A": 2.134, "bader_charge_e": -1.34}}}, "r²SCAN": {"a_b_c_A": [5.265, 5.042, 5.1]}, "PBEsol": {"a_b_c_A": [5.248, 5.022, 5.077]}, "LDA": {"a_b_c_A": [5.209, 4.982, 5.033]}, "gap_eV": {"r²SCAN+rVV10": 3.73, "r²SCAN": 3.74, "PBEsol": 3.25, "LDA": 3.21, "HSE06": 4.85}, "last_filled_and_first_empty_levels'_shifts_from_the_polar_phase_eV": {"HSE06": [0.09, -0.02]}}, "tetragonal (P4₂/nmc)": {"search": "PET-MAD relaxed 59 starts, of which 59 kept this phase, and r²SCAN+rVV10 refined 11.", "r²SCAN+rVV10": {"a_b_c_A": [5.264, 5.095, 5.097], "volume_per_cation_site_A3": 34.17, "by_element": {"Ta": {"coordination": 5.3, "bond_A": 1.961, "bader_charge_e": 3.0}, "Hf": {"coordination": 6.4, "bond_A": 2.127, "bader_charge_e": 2.73}, "Zr": {"coordination": 6.4, "bond_A": 2.144, "bader_charge_e": 2.69}, "Ba": {"coordination": 7.9, "bond_A": 2.541, "bader_charge_e": 1.54}, "O": {"coordination": 3.1, "bond_A": 2.124, "bader_charge_e": -1.35}}, "rms_shift_from_the_pure_phase_A": 0.28, "share_of_Hf_and_Zr_with_eight_bonds_of_those_that_vacancies_allow": 0.52}, "r²SCAN": {"a_b_c_A": [5.309, 5.101, 5.114]}, "PBEsol": {"a_b_c_A": [5.25, 5.09, 5.092]}, "LDA": {"a_b_c_A": [5.119, 5.063, 5.057]}, "gap_eV": {"r²SCAN+rVV10": 4.3, "r²SCAN": 4.32, "PBEsol": 3.84, "LDA": 3.65, "HSE06": 5.43}, "last_filled_and_first_empty_levels'_shifts_from_the_polar_phase_eV": {"HSE06": [-0.29, 0.18]}}, "non-polar orthorhombic (Pbcn)": {"search": "PET-MAD relaxed 51 starts, of which 51 kept this phase, and r²SCAN+rVV10 refined 4.", "r²SCAN+rVV10": {"a_b_c_A": [5.699, 4.968, 5.211], "volume_per_cation_site_A3": 36.88, "by_element": {"Ta": {"coordination": 5.7, "bond_A": 1.994, "bader_charge_e": 3.05}, "Hf": {"coordination": 5.8, "bond_A": 2.082, "bader_charge_e": 2.73}, "Zr": {"coordination": 5.7, "bond_A": 2.095, "bader_charge_e": 2.7}, "Ba": {"coordination": 6.5, "bond_A": 2.515, "bader_charge_e": 1.56}, "O": {"coordination": 2.8, "bond_A": 2.081, "bader_charge_e": -1.35}}}, "r²SCAN": {"a_b_c_A": [5.756, 4.955, 5.243]}, "PBEsol": {"a_b_c_A": [5.714, 4.953, 5.212]}, "gap_eV": {"r²SCAN+rVV10": 4.48, "r²SCAN": 4.46, "PBEsol": 3.97, "HSE06": 5.61}, "last_filled_and_first_empty_levels'_shifts_from_the_polar_phase_eV": {"HSE06": [-0.36, 0.28]}}}, "r²SCAN+rVV10_structure_of_the_polar_phase": {"cell_A": [[10.538, 0.0, 0.0], [0.0, 10.115, 0.0], [0.0, 0.0, 10.164]], "fractional_positions": {"Ta": "0.0170 0.0081 0.0019; 0.5166 0.5137 0.4991", "Hf": "0.0153 0.0125 0.4995; 0.9788 0.2433 0.7519; 0.0140 0.5126 0.5054; 0.9844 0.7394 0.2489; 0.2654 0.2422 0.5079; 0.2635 0.7456 0.4999; 0.4876 0.2327 0.2429; 0.4846 0.2436 0.7510; 0.5165 0.5098 0.9995; 0.4867 0.7464 0.2526; 0.7332 0.0089 0.7488; 0.7638 0.2408 0.9980; 0.7654 0.2427 0.4993; 0.7641 0.7406 0.0042", "Zr": "0.9812 0.2398 0.2486; 0.0130 0.5097 0.9970; 0.9863 0.7427 0.7495; 0.2371 0.0101 0.2509; 0.2328 0.0079 0.7494; 0.2670 0.2387 0.9955; 0.2315 0.5061 0.7483; 0.2632 0.7395 0.0030; 0.5171 0.0049 0.9944; 0.5150 0.0130 0.5001; 0.4820 0.7409 0.7509; 0.7353 0.0058 0.2499; 0.7349 0.5055 0.2501; 0.7334 0.5097 0.7500; 0.7680 0.7450 0.4990", "Ba": "0.2454 0.4978 0.2525", "O": "0.1314 0.1361 0.1194; 0.1170 0.1508 0.3762; 0.1313 0.1479 0.6286; 0.1061 0.1370 0.8771; 0.0448 0.3981 0.1643; 0.1766 0.4107 0.4780; 0.0533 0.4182 0.6983; 0.1832 0.4092 0.9340; 0.1150 0.6607 0.1155; 0.1079 0.6579 0.3881; 0.1333 0.6485 0.6285; 0.1170 0.6457 0.8729; 0.0600 0.9163 0.1762; 0.1822 0.9168 0.4348; 0.0640 0.9130 0.6800; 0.1788 0.9150 0.9362; 0.3880 0.0809 0.1240; 0.3689 0.1163 0.3750; 0.3830 0.1071 0.6255; 0.3667 0.1062 0.8714; 0.3231 0.2991 0.1700; 0.4309 0.3571 0.4336; 0.3140 0.3325 0.6918; 0.4369 0.3404 0.9287; 0.4018 0.6280 0.1137; 0.3888 0.6199 0.3947; 0.3857 0.6003 0.6269; 0.3636 0.6036 0.8747; 0.3089 0.8335 0.1919; 0.4283 0.8533 0.4270; 0.3133 0.8391 0.6787; 0.4270 0.8433 0.9240; 0.6328 0.1415 0.1236; 0.6183 0.1479 0.3762; 0.6335 0.1471 0.6260; 0.6185 0.1449 0.8737; 0.5582 0.4112 0.1815; 0.6758 0.4147 0.4384; 0.5603 0.4143 0.6740; 0.6824 0.4098 0.9284; 0.6395 0.6414 0.1268; 0.6174 0.6417 0.3770; 0.6305 0.6430 0.6222; 0.6144 0.6449 0.8759; 0.5713 0.9055 0.1753; 0.6796 0.9093 0.4271; 0.5661 0.9108 0.6808; 0.6854 0.9066 0.9266; 0.8858 0.1009 0.1186; 0.8649 0.1065 0.3755; 0.8812 0.1084 0.6243; 0.8673 0.1004 0.8767; 0.8029 0.3300 0.1822; 0.9269 0.3463 0.4280; 0.8111 0.3397 0.6794; 0.9250 0.3390 0.9269; 0.8794 0.6021 0.1262; 0.8655 0.6089 0.3752; 0.8817 0.6086 0.6268; 0.8637 0.6140 0.8758; 0.8166 0.8380 0.1810; 0.9299 0.8483 0.4291; 0.8164 0.8421 0.6811; 0.9371 0.8494 0.9381"}}, "notes_on_the_results": {"doubts": ["The cell that is listed as tetragonal is so only on average. It has distorted with the cell's own period, and only 52% of the Hf and Zr that could have eight bonds keep them. An undistorted tetragonal phase would lie higher.", "In LDA, the Pbcn phase relaxed to a structure nearer to the polar phase. It ended 0.12 Å rms from the pure polar phase, with 0 atoms over 0.7 Å from its sites, and 4% of the way to another variant of it."]}, "run_times": ["one phase's search with PET-MAD, and its r²SCAN+rVV10 relaxations in our DFT code, 20 runs (96 atoms): 127 to 1,219 s each on 8 vCPUs (AMD EPYC, AMD EPYC 9755, Intel Xeon, Intel Xeon 6975P-C).", "tighter r²SCAN+rVV10 relaxations of the phases in our DFT code, 15 runs (96 atoms): 58 to 123 s each on 8 vCPUs (AMD EPYC 9755, Intel Xeon 6975P-C).", "r²SCAN+rVV10 single points in our DFT code, with a search for lower electronic states and Bader charges (96 atoms): 2,000 s on 8 vCPUs (AMD EPYC 9755).", "the phases, bands and saddle relaxed again in r²SCAN, in our DFT code, with steps from PET-MAD (96 atoms): 2,864 s on 8 vCPUs (AMD EPYC 9755).", "tighter r²SCAN relaxations of the phases in our DFT code (96 atoms): 359 s on 8 vCPUs (AMD EPYC 9755).", "r²SCAN single points in our DFT code, with a search for lower electronic states (96 atoms): 761 s on 8 vCPUs (AMD EPYC 9755).", "the phases, bands and saddle relaxed again in PBEsol, in our DFT code, with steps from PET-MAD (96 atoms): 1,917 s on 8 vCPUs (AMD EPYC 9755).", "tighter PBEsol relaxations of the phases in our DFT code (96 atoms): 298 s on 8 vCPUs (AMD EPYC 9755).", "PBEsol single points in our DFT code, with a search for lower electronic states (96 atoms): 181 s on 8 vCPUs (AMD EPYC 9755).", "the phases, bands and saddle relaxed again in LDA, in our DFT code, with steps from PET-MAD (96 atoms): 2,299 s on 8 vCPUs (AMD EPYC 9755).", "tighter LDA relaxations of the phases in our DFT code (96 atoms): 193 s on 8 vCPUs (AMD EPYC 9755).", "LDA single points in our DFT code, with a search for lower electronic states (96 atoms): 153 s on 8 vCPUs (AMD EPYC 9755).", "HSE06 single points in our DFT code, with a search for lower electronic states (96 atoms): 80 s on one H100.", "r²SCAN+rVV10 single points in our DFT code, with a search for lower electronic states, 2 runs (96 atoms): 292 to 317 s each on 8 vCPUs (AMD EPYC 9755)."]}